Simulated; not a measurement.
{"formula": "TiFe2", "space_group": "Fd-3m", "property": "relaxed structure and formation energy", "method": {"name": "r²SCAN", "program": "dft", "known_error": "On magnetic metals in our tests, it missed measured formation enthalpies by 0.08 eV per atom and volumes by 2% on average. Its competing phases and elements may have used any of our builds. Put on one zero, their energies agreed within 0.13 meV per atom in nine of ten, but about one magnetic run in fifty ended in another state."}, "notes": ["A learned potential took the relaxation's first steps, and DFT finished it. No distortion of lower symmetry was looked for, except any that an order of spins or orbitals brings, so the crystal may be unstable against one.", "The hull is built from a list of measured and predicted phases of these elements, in the same method. Most of those were relaxed by a learned potential and then loosely by DFT, which in a few left the potential's cell as it was.", "In our tests the cohesive energies of 22 transition metals missed by 0.4 eV per atom on average, and a compound carries its elements' errors in proportion.", "The states at the Fermi level are averaged over about 0.1 eV.", "The formation energy is relative to ω-Ti (lower in r²SCAN than its usual form) and ferromagnetic bcc Fe.", "r²SCAN puts the magnetic metals Cr, Fe and Co too low in energy beside many of their compounds, so one that has been made can seem unstable, most of all where that element is among its competing phases. In our tests, the formation energies of CoSb, Co₂P, Zr₂Co, HfCo₂, FeGe, FeSi and Cr₃Si lay about 0.1 to 0.2 eV per atom above measured ones, but those of Pt's alloys with Cr or Fe (CrPt₃, FePt, FePt₃ and Fe₃Pt) lay about as far below.", "r²SCAN can give a metal moments that are too large, or that the real one lacks, and can choose the wrong order."], "structure": {"origin_choice": 2, "cell": {"a": 6.828}, "sites": [["Ti", "8a", 0.125, 0.125, 0.125], ["Fe", "16d", 0.5, 0.5, 0.5]], "relaxed_in": "r²SCAN", "before_relaxation": {"source": "a calculated one from the Alexandria database", "space_group": "Fd-3m", "origin_choice": 2, "cell": {"a": 6.762}, "sites": [["Ti", "8a", 0.125, 0.125, 0.125], ["Fe", "16d", 0.5, 0.5, 0.5]]}}, "values": {"formation_energy_eV_per_atom": -0.218, "energy_above_hull_meV_per_atom": 0, "cohesive_energy_eV_per_atom": 4.89, "band_gap_eV": 0.0, "states_at_fermi_level_per_eV_per_atom": 0.7, "unenhanced_sommerfeld_coefficient_mJ_per_K2_per_mol_of_atoms": 1.66, "density_g_per_cm3": 6.66, "volume_Å3_per_atom": 13.26, "magnetic_order": "ferrimagnetic", "kind_of_order_is_decided_in_this_method": true, "net_moment_μB_per_formula_unit": 3.38, "dimensions_of_bonding": 3, "is_polar": false, "nearest_neighbours_Å": {"Fe–Fe": 2.41, "Ti–Fe": 2.83}, "neighbours": {"Ti": "12 Fe at 2.83 Å and 4 Ti at 2.96 Å", "Fe": "6 Fe at 2.41 Å and 6 Ti at 2.83 Å [icosahedron]"}, "lowest_mixture_of_other_formulas": [{"formula": "TiFe3", "space_group": "Fm-3m", "share_of_atoms": 0.667, "formation_energy_eV_per_atom": -0.116, "structure_is_from": "OQMD"}, {"formula": "TiFe", "space_group": "Pm-3m", "share_of_atoms": 0.333, "formation_energy_eV_per_atom": -0.228, "structure_is_from": "the Materials Project"}], "energy_above_that_mixture_meV_per_atom": -64}, "measured": ["Measured on Fe2Ti (P63/mmc): formation enthalpy -87.446 kJ/mol (298 K).", "Measured on Fe2Ti (hexagonal, P63/mmc): formation enthalpy -0.302 eV/atom (298 K).", "Measured on TiFe2 (P63/mmc): formation enthalpy -81.6 kJ/mol (298 K, solution calorimetry in liquid Al).", "Measured on TiFe2 (P63/mmc): volume 13.00 Å³/atom (diffraction).", "Measured on TiFe2 (P63/mmc): volume 12.89 Å³/atom (diffraction)."], "notes_on_the_results": {"notes": ["Another structure of this formula, in space group P6_3/mmc, lies 5 meV per atom above the crystal, which counts as a tie, and has nearly the same volume.", "The relaxed crystal is itself among the listed phases, one built by analogy."]}, "run_times": {"relaxation_and_ground_state": ["The learned potential PET-OMat, first guess at the structure, which DFT may not use (6 atoms): 6 s on 4 vCPUs (Intel Xeon).", "r²SCAN single point, 2 runs (6 atoms, spin-polarised): 7 s (5×5×5 k-mesh) and 11 s (432 k-points, light settings) on 4 vCPUs (AMD EPYC).", "r²SCAN relaxation (6 atoms, 8×8×8 k-mesh, spin-polarised, 7 steps): 15 s on 4 vCPUs (AMD EPYC).", "r²SCAN relaxation, 2 runs (12 atoms, 256 k-points, spin-polarised): 20 s (2 steps) and 52 s (10 steps) on 16 vCPUs (AMD EPYC).", "r²SCAN single point, 14 runs: from 3 s (6 atoms, 432 k-points, light settings) to 22 s (12 atoms, 216 k-points, spin-polarised, light settings) on 4 vCPUs, summing to 2.7 min.", "r²SCAN single point, 2 runs (12 atoms, spin-polarised): 10 s (216 k-points, light settings) and 26 s (588 k-points) on 16 vCPUs (AMD EPYC).", "r²SCAN single point with band energies (6 atoms, 10×10×10 k-mesh, bands at 108 k-points, spin-polarised): 18 s on 4 vCPUs (AMD EPYC).", "Together these used 43 vCPU-minutes."]}}